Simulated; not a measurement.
{"formula": "Cu3Au6Zn2", "space_group": "P-1", "property": "relaxed structure and formation energy", "method": {"name": "r²SCAN", "program": "dft", "known_error": "On alloys and other crystals with few anions or none in our tests, it missed measured formation enthalpies by 0.05 eV per atom and volumes by 1.5% on average. Its competing phases and elements may have used any of our builds. Put on one zero, their energies agreed within 0.13 meV per atom in nine of ten, but about one magnetic run in fifty ended in another state."}, "notes": ["A learned potential took the relaxation's first steps, and DFT finished it. No distortion of lower symmetry was looked for, except any that an order of spins or orbitals brings, so the crystal may be unstable against one.", "The values with spin–orbit coupling rest on a further run, with no atom moved. All the others leave it out.", "The hull is built from a list of measured and predicted phases of these elements, in the same method. Most of those were relaxed by a learned potential and then loosely by DFT, which in a few left the potential's cell as it was.", "In our tests the cohesive energies of 22 transition metals missed by 0.4 eV per atom on average, and a compound carries its elements' errors in proportion.", "The states at the Fermi level are averaged over about 0.1 eV.", "A label such as Cu1 counts that element's sites, in the structure's order.", "The formation energy is relative to fcc Cu, fcc Au and hcp Zn.", "Our list of phases has no other structure of this formula, so none was compared."], "structure": {"cell": {"a": 4.696, "b": 4.884, "c": 7.543, "alpha": 89.86, "beta": 85.47, "gamma": 77}, "sites": [["Cu", "1a", 0, 0, 0], ["Cu", "2i", 0.1078, 0.8468, 0.6329], ["Au", "2i", 0.2572, 0.4791, 0.8938], ["Au", "2i", 0.3255, 0.2957, 0.5342], ["Au", "2i", 0.427, 0.0931, 0.1822], ["Zn", "2i", 0.1884, 0.655, 0.2681]], "relaxed_in": "r²SCAN", "before_relaxation": {"source": "a calculated one from the Alexandria database", "space_group": "P-1", "cell": {"a": 4.71, "b": 4.92, "c": 7.787, "alpha": 89.01, "beta": 86.56, "gamma": 75.87}, "sites": [["Cu", "1a", 0, 0, 0], ["Cu", "2i", 0.1093, 0.8434, 0.6323], ["Au", "2i", 0.2562, 0.4745, 0.8931], ["Au", "2i", 0.3263, 0.2934, 0.5355], ["Au", "2i", 0.4254, 0.0992, 0.183], ["Zn", "2i", 0.1898, 0.6584, 0.2701]]}}, "values": {"formation_energy_eV_per_atom": -0.101, "energy_above_hull_meV_per_atom": 24, "cohesive_energy_eV_per_atom": 3.3, "band_gap_eV": 0.0, "states_at_fermi_level_per_eV_per_atom": 0.27, "unenhanced_sommerfeld_coefficient_mJ_per_K2_per_mol_of_atoms": 0.65, "density_g_per_cm3": 14.85, "volume_Å3_per_atom": 15.28, "magnetic_order": "none", "formation_energy_with_spin_orbit_eV_per_atom": -0.11, "band_gap_with_spin_orbit_eV": 0.0, "states_at_fermi_level_with_spin_orbit_per_eV_per_atom": 0.28, "dimensions_of_bonding": 3, "is_polar": false, "nearest_neighbours_Å": {"Cu–Zn": 2.6, "Cu–Au": 2.64, "Au–Zn": 2.68}, "neighbours": {"Cu1": "8 Au at 2.64 to 2.95 Å, 2 Zn at 2.70 Å and 2 Cu at 2.85 Å [cuboctahedron]", "Cu2": "3 Zn (1 at 2.60, 1 at 2.88 and 1 at 3.14 Å), 2 Cu at 2.63 and 2.85 Å and 7 Au at 2.69 to 2.79 Å [cuboctahedron]", "Au1": "3 Cu (1 at 2.65, 1 at 2.69 and 1 at 2.95 Å), 3 Zn (1 at 2.71, 1 at 2.73 and 1 at 2.93 Å) and 6 Au at 2.76 to 2.93 Å [cuboctahedron]", "Au2": "3 Zn (1 at 2.68, 1 at 2.70 and 1 at 2.88 Å), 4 Cu at 2.69 to 2.79 Å and 5 Au at 2.80 to 3.01 Å", "Au3": "4 Cu at 2.64 to 2.86 Å, 2 Zn at 2.69 and 2.78 Å and 6 Au at 2.80 to 2.99 Å [cuboctahedron]", "Zn": "4 Cu at 2.60 to 3.14 Å and 8 Au at 2.68 to 2.93 Å [cuboctahedron]"}, "lowest_mixture_of_other_formulas": [{"formula": "CuAu2Zn", "space_group": "Fm-3m", "share_of_atoms": 0.545, "formation_energy_eV_per_atom": -0.153, "structure_is_from": "the Materials Project"}, {"formula": "CuAu", "space_group": "P4/mmm", "share_of_atoms": 0.273, "formation_energy_eV_per_atom": -0.055, "structure_is_from": "the Materials Project"}, {"formula": "Au3Zn", "space_group": "Cmce", "share_of_atoms": 0.182, "formation_energy_eV_per_atom": -0.149, "structure_is_from": "the Materials Project"}], "energy_above_that_mixture_meV_per_atom": 24}, "notes_on_the_results": {"notes": ["No lower state came from starting with parallel spins."]}, "run_times": {"relaxation_and_ground_state": ["The learned potential PET-MAD, first guess at the structure, which DFT may not use (11 atoms): 10 s on 4 vCPUs (AMD EPYC).", "r²SCAN single point (11 atoms, 60 k-points, spin-polarised): 23 s on 4 vCPUs (AMD EPYC).", "r²SCAN single point, 4 runs (11 atoms): from 7 s (210 k-points, light settings) to 21 s (540 k-points) on 16 vCPUs (AMD EPYC), summing to 55 s.", "r²SCAN relaxation, 2 runs (11 atoms): 19 s (240 k-points, 6 steps) and 26 s (540 k-points, 5 steps) on 16 vCPUs (AMD EPYC).", "r²SCAN single point with band energies (11 atoms, 280 k-points, bands at 709 k-points): 23 s on 16 vCPUs (AMD EPYC).", "r²SCAN single point with density of states (11 atoms, 120 k-points, 960-point k-mesh for the density of states): 32 s on 16 vCPUs (AMD EPYC).", "r²SCAN+SOC single point with density of states (11 atoms, 120 k-points, 960-point k-mesh for the density of states): 86 s on 16 vCPUs (AMD EPYC).", "Together these used 66 vCPU-minutes."]}}